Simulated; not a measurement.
{"formula": "La2Co3NiP4", "space_group": "P-4m2", "property": "surface energy and work function", "of": {"face": "(0 0 1)", "terminations": ["Co, with 2 P at 0.99 Å beneath it as cut", "La, with P at 1.12 Å beneath it as cut"]}, "method": {"name": "r²SCAN on a slab", "program": "dft", "known_error": "In our r²SCAN tests on four faces of Fe and Ni, work functions were 0.25 to 1.0 eV too low, and Fe's mean surface energy matched measurement; other magnets' are untested."}, "notes": ["The slab was started in the crystal's magnetic order, and no other was tried at the face.", "The surface stress is rough: in our test on one face of a metal, it went from 0.8 to 1.9 N/m with the mesh and the thickness.", "The moments are sizes, for each element's outermost atoms, however deep those lie. Each is within a sphere whose radius is about 0.4 of its atom's shortest bond, so a change in that bond at the face changes the value by that alone.", "The cut breaks 30.5 La–Co (3.13 to 3.26 Å), 24.4 La–P (3.04 Å) and 6.1 Co–P (2.40 Å) bonds per nm², for the two new faces together.", "The slab's two sides differ, so its energy and stress are their means, and any pair of numbers is in the order of the terminations.", "The slab is bare and stoichiometric. A learned potential (PET-OMat) chose its cut and starting positions, from which r²SCAN relaxed it, with its middle held. A reconstruction may have been missed, and no other thickness was tried.", "The remaining notes are on the crystal's structure and ground state.", "r²SCAN puts the magnetic metals Cr, Fe and Co too low in energy beside many of their compounds, so one that has been made can seem unstable, most of all where that element is among its competing phases.", "r²SCAN can give a metal moments that are too large, or that the real one lacks, and can choose the wrong order."], "values": {"mean_surface_energy_J_per_m2": 1.74, "work_function_eV": [4.09, 2.58], "mean_tensile_surface_stress_averaged_over_directions_N_per_m": 1.2, "outer_atoms_move_out_from_slab_middle_A": [{"Co": -0.12}, {"La": -0.16}], "moment_within_spheres_of_topmost_atoms_μB": [{"Co": 0.16, "Ni": 0.35}, {"Co": 1.41, "Ni": 0.41}], "their_moment_within_spheres_in_the_crystal_μB": [{"Co": 0.06, "Ni": 0.34}, {"Co": 1.34, "Ni": 0.34}]}, "structure": {"cell": {"a": 4.047, "c": 9.265}, "sites": [["La", "2g", 0, 0.5, 0.2547], ["Co", "1a", 0, 0, 0], ["Co", "2g", 0, 0.5, 0.6071], ["Ni", "1b", 0.5, 0.5, 0], ["P", "1c", 0.5, 0.5, 0.5], ["P", "1d", 0, 0, 0.5], ["P", "2g", 0, 0.5, 0.8666]], "relaxed_in": "r²SCAN", "starting_structure": "a calculated one from the Alexandria database", "slab": {"atoms": 20, "thickness_A": 18.5, "surface_cell": {"a": 4.05, "b": 4.05, "gamma": 90.0}}}, "ground_state": {"method": "r²SCAN", "program": "dft", "energy_above_hull_meV_per_atom": 44, "magnetic_order": "antiferromagnetic"}, "notes_on_the_results": {"notes": ["Another cut of this face gives 1.72 J/m², as the mean of its two sides.", "Another cut of this face gives 1.65 J/m², as the mean of its two sides."]}, "run_times": {"this_property": ["The learned potential PET-OMat, first guess at the structure, which DFT may not use (20 atoms): 12 s on 4 vCPUs (AMD EPYC).", "The learned potential PET-OMat, screening and relaxations of candidate slabs, 5 runs: from 31 s (at most 96 atoms, 1 face) to 1.9 min (at most 126 atoms, 6 faces) on 16 vCPUs, summing to 5.1 min.", "r²SCAN relaxation in a fixed cell, 7 runs (spin-polarised, cell with vacuum): from 53 s (20 atoms, 81 k-points, 5 steps) to 11 min (60 atoms, 18 k-points, 6 steps) on 16 vCPUs, summing to 43 min.", "r²SCAN single point, 11 runs (spin-polarised): from 37 s (20 atoms, 784 k-points) to 15 min (60 atoms, 42 k-points, cell with vacuum) on 16 vCPUs, summing to 51 min.", "Together these used 26 vCPU-hours.", "These runs were for 7 cuts of its faces together."]}}